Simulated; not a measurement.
{"formula": "CaAl12O19", "space_group": "P6_3/mmc", "property": "large polarons", "method": {"name": "r²SCAN, by Fröhlich's model and Feynman's solution of it, from the band masses, the Born charges and the vibrations at Γ", "program": "dft", "known_error": "In our tests on six simple semiconductors and halides, the electrons' coupling lay within 20% of the value that follows from measurements in five (listed by Devreese, arXiv:cond-mat/0004497) and was half of it in CuCl (whose measured phonon we took from memory), and holes, edges of d or f bands and compounds of Pb, Bi or Po weren't tested."}, "notes": ["Masses are in electron masses, at the polar phonons' energy from each band edge, and α is the Fröhlich coupling. The model leaves out short-range forces, which can trap a carrier whatever its α.", "The remaining notes are on the crystal's structure and ground state.", "The gap in r²SCAN is typically 20 to 30% too narrow, by our tests."], "caution": "Some of these results are doubtful; see the notes after them.", "values": {"electron_frohlich_coupling": null, "electron_polaron_binding_meV": null, "electron_polaron_mass_m_e": null, "hole_frohlich_coupling": null, "hole_polaron_binding_meV": null, "hole_polaron_mass_m_e": null, "mean_longitudinal_polar_phonon_meV": null}, "structure": {"cell": {"a": 5.562, "c": 21.818}, "sites": [["Ca", "2c", "1/3", "2/3", 0.25], ["Al", "2a", 0, 0, 0], ["Al", "2b", 0, 0, 0.25], ["Al", "4f", "1/3", "2/3", 0.5283], ["Al", "4f", "1/3", "2/3", 0.6912], ["Al", "12k", 0.1683, 0.3366, 0.1095], ["O", "4e", 0, 0, 0.1502], ["O", "4f", "1/3", "2/3", 0.0546], ["O", "6h", 0.8184, 0.6368, 0.25], ["O", "12k", 0.155, 0.31, 0.5523], ["O", "12k", 0.4966, 0.9932, 0.1494]], "relaxed_in": "r²SCAN", "starting_structure": "a calculated one from the Materials Project"}, "ground_state": {"method": "r²SCAN", "program": "dft", "energy_above_hull_meV_per_atom": 2, "magnetic_order": "none"}, "notes_on_the_results": {"notes": ["A vibration at Γ is imaginary, at 88i cm⁻¹, so the crystal would distort. That vibration's kinetic energy is 79% Al and 15% Ca.", "ε∞ is 3.08. What follows is for the undistorted crystal, and leaves out any vibration that stays imaginary with the long wave's own field. By the others, 1/ε∞ − 1/ε₀, as a mean over directions, is 0.269. The longitudinal polar modes that screen most lie between 19 and 115 meV. One mean stands for them only roughly. Of all this, only ε∞ counts as a value.", "Electrons, at Γ: the conductivity mass is 0.44, and α uses ⟨√m⟩² = 0.45. Summed over the polar modes, α is 2.70, and with a mean phonon of 69 meV the length √(ħ/2mω) is 11.1 Å. The polaron is bound by 193 meV, and its mass is 0.77. None of these numbers for the electrons counts as a value, since the crystal would distort.", "Holes, at Γ: the conductivity mass is 1.8, and α uses ⟨√m⟩² = 2.2, over 2 bands. Summed over the polar modes, α is 6.06, and with a mean phonon of 70 meV the length √(ħ/2mω) is 4.9 Å. The polaron is bound by 473 meV, and its mass is 86. With the band's anisotropy, the coupling is taken to add to the polaron's mass as α = 8.59 would in a round band. The bands' mixing, which is left out, would make the polaron heavier. By direction and band, the masses run from about 1.1 to 16 or more, so one mass stands for them only roughly. The polaron's binding and mass are unsure, since so strongly coupled a carrier may well trap itself and hop, which a large polaron's model doesn't describe. None of these numbers for the holes counts as a value, since the crystal would distort."]}, "run_times": {"this_property": ["r²SCAN DFPT Γ-point phonons, permittivity and Born charges with their ground state (64 atoms, 32 k-points, 32-point k-mesh for the field's response in a reduced basis): 4.7 min on one H100 GPU.", "r²SCAN single point with band energies (64 atoms, 32 k-points, bands at 42 k-points): 18 s on 16 vCPUs (AMD EPYC).", "Together these used 4.8 vCPU-minutes and 4.7 min of an H100."]}}